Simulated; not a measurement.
{"formula": "C5H7O2Tl", "space_group": "Iba2", "property": "Seebeck coefficient against doping and temperature", "of": {"carriers": "holes"}, "method": {"name": "Boltzmann equation at a constant relaxation time, on r²SCAN's bands with spin–orbit coupling and without rVV10", "program": "The DFT code and BoltzTraP2 26.3.1", "known_error": "In our only tests with gaps over 1 eV in r²SCAN, on three oxides and TiCoSb, whose gaps reach 2.2 eV, it fell short of all 14 measured coefficients, typically by a third. Our checks add no k-points between the lines that a note describes, so a value can occasionally be off by several times what they show, above all where many bands cross near an edge, as in a supercell."}, "notes": ["Each mass is that of one parabolic band with as many holes and the same conductivity or Seebeck coefficient.", "The values without an axis are for grains of all orientations side by side.", "While one sign of carrier conducts, the coefficient depends on how the relaxation time changes with energy, and not on its length. The second set of values has scattering in proportion to the density of states, which in doped crystals missed measurements by more, nearly always falling short, and sometimes had the wrong sign.", "Doping only moves the Fermi level in the static crystal's bands, which is crude at 10²¹ per cm³. Phonon drag and polarons are left out, and whether the crystal can be so doped or so heated isn't calculated.", "The remaining notes are on the crystal's structure and ground state.", "The gap in r²SCAN+rVV10 is typically 20 to 30% too narrow, by our tests."], "caution": "Some of these results are doubtful; see the notes after them.", "values": {"net_doping_per_cm3": [1e+18, 1e+19, 1e+20, 1e+21], "seebeck_coefficient_microvolt_per_K": {"300 K": [771, 572, 374, 175], "600 K": [816, 617, 418, 218], "900 K": [838, 640, 442, 241]}, "seebeck_coefficient_with_scattering_by_density_of_states_microvolt_per_K": {"300 K": [765, 567, 368, 173], "600 K": [820, 621, 423, 224], "900 K": [846, 648, 449, 250]}, "seebeck_coefficient_by_axis_microvolt_per_K": {"a": {"300 K": [779, 581, 382, 180], "600 K": [817, 619, 420, 219], "900 K": [840, 642, 443, 243]}, "b": {"300 K": [744, 545, 347, 148], "600 K": [807, 608, 410, 214], "900 K": [848, 649, 451, 254]}, "c": {"300 K": [769, 571, 372, 175], "600 K": [816, 617, 418, 219], "900 K": [836, 637, 438, 238]}}, "conductivity_over_relaxation_time_1e18_per_ohm_m_s": {"300 K": [0.0029, 0.029, 0.29, 2.7], "600 K": [0.0022, 0.022, 0.21, 2.0], "900 K": [0.0017, 0.017, 0.17, 1.6]}, "conductivity_over_relaxation_time_by_axis_1e18_per_ohm_m_s": {"a": {"300 K": [0.0034, 0.034, 0.34, 3.3], "600 K": [0.0026, 0.026, 0.26, 2.5], "900 K": [0.0021, 0.021, 0.21, 2.0]}, "b": {"300 K": [0.00087, 0.0087, 0.085, 0.72], "600 K": [0.00054, 0.0054, 0.054, 0.49], "900 K": [0.00043, 0.0043, 0.043, 0.41]}, "c": {"300 K": [0.0045, 0.045, 0.44, 4.1], "600 K": [0.0033, 0.033, 0.33, 3.1], "900 K": [0.0026, 0.026, 0.26, 2.5]}}, "fermi_level_below_the_valence_band_top_eV": {"300 K": [-0.18, -0.12, -0.06, 0.0], "600 K": [-0.41, -0.29, -0.17, -0.04], "900 K": [-0.65, -0.47, -0.29, -0.1]}, "conductivity_mass_in_electron_masses": {"300 K": [9.6, 9.6, 9.7, 10], "600 K": [13, 13, 13, 14], "900 K": [16, 16, 17, 17]}, "seebeck_mass_in_electron_masses": {"300 K": [8.6, 8.6, 8.5, 7.7], "600 K": [6.1, 6.0, 6.0, 5.6], "900 K": [4.8, 4.8, 4.8, 4.5]}, "highest_power_factor_over_relaxation_time_1e10_W_per_m_K2_s": {"300 K": 8.2, "600 K": 9.7, "900 K": 9.5}, "doping_at_that_power_factor_per_cm3": {"300 K": 9e+20, "600 K": 1e+21, "900 K": 1e+21}, "seebeck_coefficient_at_that_power_factor_microvolt_per_K": {"300 K": 185, "600 K": 218, "900 K": 241}, "gap_of_these_bands_eV": 3.11}, "structure": {"cell": {"a": 10.941, "b": 20.308, "c": 5.34}, "sites": [["Tl", "8c", 0.1159, 0.2393, 0], ["H", "8c", 0.0086, 0.4276, 0.4585], ["H", "8c", 0.0136, 0.1075, 0.6442], ["H", "8c", 0.0859, 0.0334, 0.5462], ["H", "8c", 0.1126, 0.3941, 0.2443], ["H", "8c", 0.1496, 0.4684, 0.4063], ["H", "8c", 0.1347, 0.0754, 0.822], ["H", "8c", 0.2238, 0.0439, 0.2373], ["C", "8c", 0.1009, 0.0816, 0.6306], ["C", "8c", 0.1059, 0.4203, 0.4219], ["C", "8c", 0.1595, 0.3777, 0.625], ["C", "8c", 0.1912, 0.123, 0.4869], ["C", "8c", 0.2504, 0.4058, 0.7798], ["O", "8c", 0.1188, 0.3198, 0.6413], ["O", "8c", 0.2088, 0.1809, 0.5683]], "relaxed_in": "r²SCAN+rVV10", "starting_structure": "a measured one from the Crystallography Open Database"}, "ground_state": {"method": "r²SCAN+rVV10", "program": "dft", "energy_above_hull_meV_per_atom": 131, "magnetic_order": "none"}, "notes_on_the_results": {"notes": ["The holes are so heavy that they may hop rather than move in bands, which the calculation assumes.", "The bands have a gap of 3.11 eV, against a gap of 3.14 eV without spin–orbit coupling.", "Within 0.3 eV of their top, the valence bands have maxima at the zone-boundary point k = (0, 0.5, 0.5) (one valley, shared by 2 bands), at the zone-boundary point k = (0, 1, 0) (one valley, 0.02 eV lower), at the zone-boundary point k = (0.5, 0.5, 0.5) (one valley, shared by 3 bands of one spin, 0.07 eV lower), at a point near k = (0.17, 0.01, 0.4) (2 valleys, 0.22 eV lower) and further off at other points. Here k is in the reciprocal axes of the conventional cell. Valleys with a barrier of under 15 meV between them count as one. Where the coupling parts the spins, a valley that is named for a point may lie beside it. Where two bands cross, the interpolation can make the crossing look like a valley.", "The sums count the calculated bands' states within 1.2 eV of the band edges, with BoltzTraP2's limit on the Fermi function's argument (fd._FD_XMAX) set to 60. For the second set, our script finds the mean squared velocity at each energy in bins of 0.005 meV, on up to eight randomly shifted k-meshes.", "BoltzTraP2 interpolated the bands from 433 k-points that symmetry leaves distinct, and misses further points near the edges by about 1 meV. The crystal's lattice planes lie up to 10.2 Å apart, so each k-point near a band edge was put on a line of 16 across the zone, at right angles to those planes. As a check, the sums were repeated with lines of half as many, and with a Fourier series that is smoother from one line to the next, each time with other random shifts. That changes the given tables of Seebeck coefficients and conductivities by 2% or less, with a coefficient's size taken as at least 86 μV/K and at most 500.", "The highest power factor is sought among the dopings of 10¹⁷ to 10²¹ per cm³ that give the coefficient the carriers' own sign, and leave the Fermi level within 0.5 eV of the gap. At 600 and 900 K it is still rising at one of those limits.", "The remaining notes are on the crystal's structure and ground state.", "Its volume ends 6% smaller than in the measured structure from which it began. The calculation leaves out thermal and zero-point expansion."]}, "run_times": {"this_property": ["r²SCAN single point, 2 runs (60 atoms): 13 s (24 k-points) and 28 s (64 k-points) on 16 vCPUs (AMD EPYC).", "r²SCAN single point with band energies, 3 runs (60 atoms, 24 k-points): from 16 s (bands at 14 k-points) to 24 s (bands at 36 k-points) on 16 vCPUs (AMD EPYC), summing to 57 s.", "r²SCAN+SOC single point with band energies, 3 runs (60 atoms, 24 k-points): from 45 s (bands at 19 k-points) to 4.4 min (bands at 96 k-points) on 16 vCPUs, summing to 6.1 min.", "r²SCAN+SOC single point with band energies, 2 runs (60 atoms, 24 k-points): 7.2 min (bands at 158 k-points) and 7.9 min (bands at 157 k-points) on 16 vCPUs (Intel Xeon).", "BoltzTraP2, band interpolation and Boltzmann transport, 3 runs (60 atoms, 36 bands): from 32 s (235 irreducible k-points) to 39 s (433 irreducible k-points) on 4 vCPUs (AMD EPYC), summing to 1.7 min.", "BoltzTraP2, band interpolation and search for valleys (60 atoms, 36 bands, 124 irreducible k-points): 4 s on 4 vCPUs (Intel Xeon).", "Together these used 6.2 vCPU-hours."]}}